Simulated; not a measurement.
{"formula": "Hf2Fe2Ir2ZnAl", "space_group": "P-4m2", "property": "orbital make-up of the electronic states", "method": {"name": "r²SCAN, with Löwdin's projections of the states", "program": "our DFT code", "known_error": "In our tests on 61 crystals, our DFT code and VASP agreed within 0.05 eV on a centre and 1 point on a share nine times in ten, but another choice of orbitals often changes a share by 10 to 60% of itself, and typically moves a centre by 0.1 eV, or by 0.3 for an early metal's d and 0.7 for a metal's p."}, "notes": ["Our DFT code projects the states on free atoms' orbitals, made orthogonal by Löwdin's method, and our own script averages over energy, so counts and shares are approximate.", "A shell's centre is the mean energy of the middle 80% of its filled states, over all its element's atoms, and its marks are the means around their 10% and 90% points. Its count includes its share of the bonds, so a formally empty shell has one too.", "In our tests against measurement (in arXiv:1505.05245 and arXiv:2007.11150), r²SCAN put the d states of Zn and Cd 1.6 to 3.2 eV too high.", "Energies are from the Fermi level, and states are counted down to −12 eV, or −17 for Hf 5d, Zn 3d and Al 3p. A shell may have gaps between its marks, so its centre is a mean and needn't be a level. Weight in a distant band can pull a mark far out, and the centre too.", "Densities of states are of both spins, and are converged to about 5%, except beside narrow peaks and in dips. Those at the Fermi level are averaged over about 0.1 eV, so beside a steep edge they take in its tail.", "The rest of the states lies in shells that aren't named, such as most elements' outer s, or in no orbital, as between the atoms. Most metals' empty p shells aren't projected on, so their neighbours' counts and shares take in part of that weight.", "These states are calculated without spin–orbit coupling, which would split Hf 5d and Ir 5d.", "The remaining notes are on the crystal's structure and ground state.", "r²SCAN puts the magnetic metals Cr, Fe and Co too low in energy beside many of their compounds, so one that has been made can seem unstable, most of all where that element is among its competing phases.", "r²SCAN can give a metal moments that are too large, or that the real one lacks, and can choose the wrong order."], "values": {"filled_shells": {"Hf 5d": {"electrons_per_atom": 3.2, "centre_eV": -2.98, "lower_mark_eV": -5.9, "upper_mark_eV": -0.7}, "Fe 3d": {"electrons_per_atom": 6.8, "centre_eV": -2.2, "lower_mark_eV": -4.1, "upper_mark_eV": -0.6}, "Ir 5d": {"electrons_per_atom": 8.1, "centre_eV": -3.22, "lower_mark_eV": -5.0, "upper_mark_eV": -1.6}, "Zn 3d": {"electrons_per_atom": 9.9, "centre_eV": -7.19, "lower_mark_eV": -7.3, "upper_mark_eV": -6.7}, "Al 3p": {"electrons_per_atom": 2.5, "centre_eV": -3.67, "lower_mark_eV": -6.3, "upper_mark_eV": -0.8}}, "states_at_the_fermi_level_per_eV_per_atom": 0.25, "mean_states_per_eV_per_atom_in_ranges_from_the_fermi_level": {"−1.5 to 0 eV": 0.76, "−0.3 to 0 eV": 0.34, "0 to 0.3 eV": 0.28, "0 to 1.5 eV": 0.43}, "shares_at_the_fermi_level_percent": {"Fe 3d": 31, "Hf 5d": 27, "Ir 5d": 17, "Al 3p": 7, "the rest": 17}, "states_at_the_fermi_level_per_eV_per_atom_of_its_element": {"Hf 5d": 0.27, "Fe 3d": 0.31, "Ir 5d": 0.17, "Zn 3d": 0.007, "Al 3p": 0.14}}, "structure": {"cell": {"a": 4.471, "c": 6.041}, "sites": [["Hf", "1a", 0, 0, 0], ["Hf", "1c", 0.5, 0.5, 0.5], ["Fe", "2g", 0, 0.5, 0.251], ["Ir", "2g", 0, 0.5, 0.7409], ["Zn", "1b", 0.5, 0.5, 0], ["Al", "1d", 0, 0, 0.5]], "relaxed_in": "r²SCAN", "starting_structure": "a calculated one from the Open Quantum Materials Database"}, "ground_state": {"method": "r²SCAN", "program": "our DFT code", "energy_above_hull_meV_per_atom": 146, "magnetic_order": "antiferromagnetic"}, "notes_on_the_results": {"notes": ["Within 1.5 eV of the Fermi level the density of states, per eV and atom and averaged over about 0.1 eV, is highest (1.16) at −0.55 eV. Within 1.5 eV of the Fermi level it is lowest (0.090) at +1.35 eV."]}, "run_times": {"this_property": ["Our DFT code, r²SCAN single point with density of states (16 atoms, 192 k-points, 1,350-point k-mesh for the density of states, spin-polarised): 2.3 min on 16 vCPUs (Intel Xeon)."]}}